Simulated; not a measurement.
{"formula": "La3In5S12", "space_group": "Ia-3d", "property": "lattice thermal conductivity", "of": {"temperature_K": 600}, "method": {"name": "the phonons' Boltzmann equation with three-phonon, four-phonon and isotope scattering, and wave-like tunnelling between branches, on forces from r²SCAN+rVV10", "program": "The DFT code, phono3py 4.13 and FourPhonon 1.3, with our own scripts for the force constants", "known_error": "In our test of r²SCAN near 300 K on 7 crystals with such strongly damped phonons, it was typically a factor of 1.4 from the measured value, and mostly too low."}, "notes": ["The crystal is taken as perfectly ordered, and any mixing of its elements on one kind of site, as in a solid solution, would usually lower the conductivity, and greatly if their masses differ widely.", "The conductivity is a mean over directions, for the perfect lattice as it is at 0 K, whether or not that survives to this temperature.", "The force constants were fitted to the forces in 18 randomly displaced supercells, with Born charges found by perturbation theory with r²SCAN.", "The strongest bonds set the cubic forces' share, which says little of a loosely held atom.", "The carriers' medians are weighted by the heat that each mode carries, and that of the free path needn't be the product of the other two. These medians follow whichever modes still carry the heat, so more scattering can raise them.", "Branches are counted from the lowest at each wavevector.", "The phonons' mesh has 125 wavevectors, and a listed mode's share of the heat is that of all its equivalent wavevectors together. The modes nearest Γ also stand for the longer waves that the mesh misses, so their shares, and those of the lowest frequencies, depend on the mesh.", "Tunnelling between branches is in the conductivity, and is left out of the shares of the heat and of the medians.", "An element's sites are numbered in the order in which the structure lists them.", "Wavevectors q are in the reciprocal axes of the conventional cell.", "The remaining notes are on the crystal's structure and ground state.", "The gap in r²SCAN+rVV10 is typically 20 to 30% too narrow, by our tests."], "caution": "Some of these results are doubtful; see the notes after them.", "structure": {"cell": {"a": 15.866}, "sites": [["La", "24c", 0.125, 0, 0.25], ["In", "16a", 0, 0, 0], ["In", "24d", 0.375, 0, 0.25], ["S", "96h", 0.0252, 0.0621, 0.6501]], "relaxed_in": "r²SCAN+rVV10", "starting_structure": "a calculated one from the Alexandria database"}, "values": {"conductivity_W_per_m_K": 1.5, "isotopically_pure_conductivity_W_per_m_K": 1.5, "conductivity_in_100_nm_grains_W_per_m_K": 1.1, "frequency_below_which_heat_is_carried_in_100_nm_grains_cm-1": {"50%": 29, "90%": 102}, "percent_of_heat_by_the_lowest_three_branches_in_100_nm_grains": 63, "lattice_thermal_diffusivity_mm2_per_s": 0.92, "isochoric_heat_capacity_MJ_per_m3_K": 1.63, "heat_carriers": {"median_free_path_nm": 56, "median_speed_km_per_s": 2.1, "median_lifetime_ps": 26, "percent_of_heat_capacity_that_carries_half_the_heat": 0.24}, "frequency_below_which_heat_is_carried_cm-1": {"50%": 28, "90%": 77}, "percent_of_heat_by_frequency_cm-1": {"0 to 20": 22, "20 to 40": 55, "40 to 60": 8, "60 to 80": 5, "80 to 100": 4, "100 to 120": 2, "over 120": 4}, "percent_of_heat_by_branch": {"1": 27, "2": 24, "3": 27, "4": 1, "5": 1, "6": 1, "7 to 240": 20}, "modes_that_carry_the_most_heat": [{"branch": 3, "at": "q = (1/5, 1/5, 0)", "equivalent_wavevectors": 12, "frequency_cm-1": 28, "speed_km_per_s": 4.7, "lifetime_ps": 29, "percent_of_heat": 22.1}, {"branch": 1, "at": "q = (1/5, 1/5, 0)", "equivalent_wavevectors": 12, "frequency_cm-1": 13, "speed_km_per_s": 2.1, "lifetime_ps": 84, "percent_of_heat": 12.7}, {"branch": 2, "at": "q = (1/5, 1/5, 0)", "equivalent_wavevectors": 12, "frequency_cm-1": 15, "speed_km_per_s": 2.4, "lifetime_ps": 48, "percent_of_heat": 9.7}, {"branch": 2, "at": "q = (2/5, 1/5, 1/5)", "equivalent_wavevectors": 24, "frequency_cm-1": 24, "speed_km_per_s": 2.1, "lifetime_ps": 26, "percent_of_heat": 6.2}, {"branch": 1, "at": "q = (2/5, 1/5, 1/5)", "equivalent_wavevectors": 24, "frequency_cm-1": 23, "speed_km_per_s": 2.1, "lifetime_ps": 26, "percent_of_heat": 5.8}, {"branch": 3, "at": "q = (2/5, 0, 0)", "equivalent_wavevectors": 6, "frequency_cm-1": 38, "speed_km_per_s": 3.9, "lifetime_ps": 13, "percent_of_heat": 3.0}, {"branch": 1, "at": "q = (3/5, 1/5, 0)", "equivalent_wavevectors": 24, "frequency_cm-1": 29, "speed_km_per_s": 1.9, "lifetime_ps": 15, "percent_of_heat": 2.5}, {"branch": 1, "at": "q = (2/5, 0, 0)", "equivalent_wavevectors": 6, "frequency_cm-1": 20, "speed_km_per_s": 2.3, "lifetime_ps": 33, "percent_of_heat": 2.5}], "heat_capacity_weighted_anharmonic_linewidth_percent_of_frequency": 4.5, "cubic_forces_at_classical_thermal_displacements_percent_of_harmonic": 28, "four_phonon_percent_of_heat_carrying_phonons_scattering": 10, "tunnelling_percent_of_conductivity": 31}, "ground_state": {"method": "r²SCAN+rVV10", "program": "dft", "energy_above_hull_meV_per_atom": 6, "magnetic_order": "none"}, "notes_on_the_results": {"notes": ["The conductivity would be 8% higher without four-phonon scattering, and unchanged in the relaxation-time approximation.", "Our own correction for the longest sound waves, which phono3py's mesh samples poorly, gives 15% of the conductivity.", "The grains' walls are taken to scatter every phonon. The conductivity in grains includes 0.47 W/(m K) of tunnelling, which was calculated again with the walls' scattering added to the modes' widths.", "Tunnelling isn't calculated again for the mean values without four-phonon scattering and with one isotope of each element, but is held at 0.47 W/(m K).", "By the fitted force constants, the lowest optical mode at Γ is 47 cm⁻¹, with 57% of its kinetic energy on In (43% on In1 and 14% on In2), 25% on La and 18% on S; and the lowest mode of the waves that double the cell, at N, is 30 cm⁻¹, moving the atoms mostly across the wavevector, with 44% of its kinetic energy on In (26% on In2 and 18% on In1), 30% on La and 26% on S. Under 40 cm⁻¹ the fit can be off by tens of cm⁻¹, and can hide a weak instability. A mode can be low because its atoms are heavy, so these shares needn't show which atom is held most loosely.", "At 600 K its phonons are strongly damped. Heat then also shifts their frequencies, which is left out, and can change the value by a third or more.", "A separate calculation of its harmonic spectrum, by frozen waves, found no imaginary mode at its own wavevectors.", "The remaining notes are on the crystal's structure and ground state.", "Learned potentials relaxed some other structures of this formula and put them higher, and DFT didn't calculate them, so one may still be lower."]}, "run_times": {"this_property": ["Drawing of randomly displaced supercells: 4 s on 4 vCPUs (AMD EPYC).", "r²SCAN+rVV10 single point, 22 runs: from 42 s (240 atoms, 2 k-points) to 6.7 min (400 atoms, 2 k-points) on 16 vCPUs, summing to 57 min.", "r²SCAN DFPT permittivity and Born charges with their ground state (80 atoms, 2×2×2 k-mesh, further k-points of its own for the field's response): 48 s on 16 vCPUs (AMD EPYC).", "phono3py and FourPhonon, phonon Boltzmann transport with three-phonon scattering and randomly sampled four-phonon processes, after a fit of force constants to given forces (80 atoms, 125 three-phonon q-points): 12 min on 16 vCPUs (AMD EPYC).", "Together these used 19 vCPU-hours."]}}